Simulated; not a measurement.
{"material": "amorphous In₆₆Si₂₂Ge₁₂ oxide", "nominal_atomic_percent": {"Ge": 4.49, "In": 24.72, "O": 62.55, "Si": 8.24}, "how_its_cells_were_made": "The learned potential PET-MAD-S 1.6 cooled 6 melts of about 97 atoms (starting temperature 3700 to 4000 K) at 82 to 88 K/ps, with its pressure corrected to DFT's, to 45% of their starting temperature, and then to 300 K in a few ps. VASP, in r²SCAN+rVV10 without spin, then relaxed each glass's atoms and volume at 0 K. Springs kept the hot anions from pairing. So fast a quench leaves more disorder than a real glass has, and the composition may really crystallise or unmix.", "cell": "Number 2 of 6. One cell's values scatter about the glass's.", "atoms_in_the_cell": {"Ge": 4, "In": 24, "O": 60, "Si": 8}, "structure": {"method": "A learned potential's quench, last relaxed in r²SCAN+rVV10 by our DFT code.", "cubic_cell_side_angstrom": 10.827, "positions_angstrom": {"Ge": [[4.51, 5.63, 4.25], [4.92, 9.5, 0.29], [5.22, 3.09, 1.0], [2.26, 10.03, 4.36]], "In": [[1.97, 4.91, 1.61], [0.95, 6.19, 9.81], [10.49, 2.74, 0.75], [7.28, 6.82, 5.17], [1.2, 8.95, 7.52], [3.02, 2.63, 3.65], [6.42, 8.81, 8.37], [7.45, 3.7, 6.13], [3.78, 0.0, 6.93], [9.54, 6.26, 1.76], [1.51, 6.63, 4.46], [3.95, 7.17, 7.23], [10.3, 3.14, 3.72], [7.32, 3.97, 2.78], [7.49, 0.64, 7.14], [9.4, 3.35, 8.62], [2.42, 0.64, 1.17], [10.6, 0.82, 6.73], [6.21, 6.81, 1.66], [9.55, 9.11, 9.76], [7.5, 0.84, 10.81], [10.02, 6.53, 6.94], [1.47, 8.22, 1.44], [5.37, 9.27, 3.74]], "O": [[5.22, 3.32, 10.09], [8.92, 10.52, 5.79], [5.92, 7.48, 6.81], [2.72, 0.79, 8.5], [2.62, 3.36, 9.15], [9.33, 7.87, 5.36], [9.01, 2.18, 10.27], [5.62, 4.74, 1.68], [0.46, 4.82, 4.89], [7.87, 6.6, 0.43], [2.45, 6.62, 0.46], [5.47, 0.28, 10.78], [0.61, 10.18, 1.46], [8.14, 7.66, 8.88], [8.91, 10.25, 0.76], [10.48, 7.67, 0.4], [5.75, 10.4, 7.23], [0.46, 2.19, 8.24], [3.21, 8.96, 7.84], [3.79, 9.52, 5.08], [3.2, 4.81, 3.38], [6.02, 5.06, 4.92], [4.7, 4.41, 7.79], [7.8, 6.2, 3.06], [0.67, 6.37, 2.58], [1.24, 3.11, 2.53], [6.44, 5.63, 9.36], [7.26, 8.83, 4.45], [5.85, 0.4, 3.8], [7.83, 10.4, 9.02], [1.03, 7.32, 6.28], [8.93, 2.12, 6.99], [6.35, 1.96, 5.94], [1.37, 10.43, 5.84], [8.36, 3.2, 4.35], [9.17, 5.29, 9.39], [7.1, 3.37, 8.23], [9.37, 4.15, 1.98], [0.62, 4.49, 0.06], [0.01, 7.56, 8.63], [2.41, 3.89, 6.57], [6.77, 2.35, 1.38], [3.41, 6.3, 5.44], [3.64, 2.49, 1.44], [2.41, 0.57, 3.27], [5.26, 8.24, 9.98], [5.17, 2.91, 3.71], [1.3, 1.63, 10.63], [5.01, 7.09, 3.39], [8.28, 5.55, 6.47], [3.86, 1.51, 5.37], [9.93, 1.34, 2.33], [3.22, 9.6, 0.82], [2.66, 5.89, 8.39], [10.64, 10.22, 8.31], [9.58, 9.68, 3.33], [10.8, 4.56, 7.41], [1.82, 8.57, 3.51], [0.5, 2.42, 5.49], [5.82, 8.88, 1.71]], "Si": [[3.07, 4.36, 7.98], [1.8, 1.94, 9.09], [9.95, 10.58, 2.0], [5.89, 4.17, 8.9], [8.81, 9.28, 4.73], [5.38, 1.63, 4.69], [0.82, 3.89, 6.19], [7.92, 6.24, 9.67]]}}, "density": {"method": "The volume that VASP's r²SCAN+rVV10 gave after the learned potential's quench.", "known_error": "It was 4% from the measured density (root mean square) in 45 oxide glasses and dense films.", "g_per_cm3": 5.53}, "thermal_conductivity": {"method": "Calculated by the harmonic theory of Allen and Feldman, in r²SCAN+rVV10 without spin, by our plane-wave PAW DFT code. That relaxed the cell's atoms again at its volume, to 0.003 eV/Å, and found its force constants by perturbation theory, at 500 eV and Γ. They were interpolated to 4×4×4 wavevectors, with the long-ranged forces of the Born charges. A mode's diffusivity sums its couplings to the others by the heat flux, and we gave that sum's delta function a Gaussian's standard deviation of 1.2 meV, which is four spacings of the lower half of the modes. The modes have Bose–Einstein statistics, and the structure is frozen at every temperature. Anharmonicity, the long free paths of sound waves, any electrons' heat and a film's interfaces are left out.", "known_error": "It usually reads low, and it failed its check on films. For about 55 bulk oxide glasses at room temperature, it gave a median 0.8 of the measured value, and 0.65 to 1.1 for eight in ten. About a quarter of those were measured as diffusivities, which we multiplied by our own heat capacities. For 19 oxide and nitride films the median was 0.8 too, but that range was 0.5 to 1.6, and it predicted the changes between one laboratory's films no better than assuming none. In–Zn and In–Ga–Zn oxides read 0.45 to 0.75, and no oxide of Hf or Zr could be checked. Other temperatures are nearly unchecked, and the cold values can be much lower still, as Si₃N₄'s was at 100 K.", "at_300_k_w_per_m_k": 0.674, "along_x_y_and_z_at_300_k_w_per_m_k": [0.674, 0.692, 0.656], "by_temperature_w_per_m_k": {"100 K": 0.414, "150 K": 0.524, "200 K": 0.594, "250 K": 0.641, "300 K": 0.674, "400 K": 0.715, "500 K": 0.737, "600 K": 0.751}}, "dielectric_response": {"method": "Perturbation theory in r²SCAN+rVV10 by our DFT code, on a shifted 2×2×2 mesh, with the ions' part from the harmonic modes at Γ. One soft mode can dominate that part in a cell.", "known_error": "These weren't themselves checked against measurements. In 356 oxide cells both constants were a median 2% above those of a method in VASP, whose static constant erred by about 25% against measured oxides. That one was 1.6 to 1.8 times too high for five of nine films with much La or Zr, and only 0.4 to 0.6 of the four highest measured constants, those of Nb₂O₅, SrTa₂O₆, LaLuO₃ and a bismuth borate.", "electronic_dielectric_constant": 3.64, "static_dielectric_constant": 12.0, "mean_born_charges_e": {"Ge": 3.38, "In": 3.23, "O": -1.96, "Si": 3.31}}, "run_times": ["r²SCAN+rVV10 relaxation, perturbation theory with a field and Allen–Feldman sums in our DFT code (96 atoms): 552 s on 16 vCPUs (AMD EPYC)."]}